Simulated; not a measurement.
{"formula": "Sr5PbTe6", "space_group": "C2/m", "property": "band gap", "method": {"name": "HSE06, without phonons or spin–orbit coupling, but for the values that name the coupling", "program": "dft", "known_error": "In our tests on 56 compounds of Tl, Pb or Bi, HSE06 without spin–orbit coupling missed the measured gap by 0.5 eV on average, and was usually too wide."}, "notes": ["The change that spin–orbit coupling makes to the gap is from HSE06 made self-consistent with it.", "In our tests on 16 gaps under 4 eV, HSE06 with the coupling was 0.2 eV narrower than measured on average, and it can be 1 eV narrower in an ionic crystal.", "Coordinates of k are in the reciprocal axes of the conventional cell."], "values": {"band_gap_eV": 2.74, "gap_type": "indirect", "valence_top_at": "Γ", "conduction_bottom_at": "zone-boundary point k = (0, 1, 0)", "least_direct_gap_eV": 3.11, "least_direct_gap_at": "zone-boundary point k = (0.5, 0.5, −0.5)", "band_gap_with_spin_orbit_eV": 2.44, "least_direct_gap_with_spin_orbit_eV": 2.65}, "structure": {"cell": {"a": 8.137, "b": 14.092, "c": 8.136, "beta": 109.47}, "sites": [["Sr", "2a", 0, 0, 0], ["Sr", "4g", 0, 0.3337, 0], ["Sr", "4h", 0, 0.1668, 0.5], ["Pb", "2d", 0, 0.5, 0.5], ["Te", "4i", 0.2521, 0, 0.7481], ["Te", "8j", 0.2481, 0.3347, 0.7484]], "relaxed_in": "r²SCAN+rVV10", "starting_structure": "a calculated one from the Alexandria database"}, "ground_state": {"method": "r²SCAN+rVV10", "program": "dft", "energy_above_hull_meV_per_atom": 10, "band_gap_eV": 2.37, "band_gap_with_spin_orbit_eV": 2.11, "magnetic_order": "none"}, "run_times": {"this_property": ["HSE06 single point with band energies (12 atoms, 3×3×3 k-mesh, bands at 6 k-points): 22 s on 16 vCPUs (AMD EPYC).", "HSE06 single point (12 atoms, 8 k-points): 10 s on 16 vCPUs (Intel Xeon).", "HSE06+SOC single point (12 atoms, 8 k-points): 78 s on 16 vCPUs (Intel Xeon).", "Together these used 29 vCPU-minutes."]}}